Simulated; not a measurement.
{"formula": "Na3VB6O13", "space_group": "P2_12_12_1", "property": "an insulator's band gap by Slater's half-occupation idea, a semilocal stand-in for GW", "method": {"name": "the DFT-1/2 method, starting from the crystal as relaxed in r²SCAN", "program": "VASP 6.6.1; Quantum ESPRESSO 7.5 for the free atoms' tabulated potentials", "run_in": "PBEsol-1/2", "in_general": "Ferreira, Marques and Teles's method (2008) adds to PBEsol the change in an atom's potential on losing half an electron, cut off to give the widest gap. It is self-consistent, without spin–orbit coupling. Against Tran and Blaha's measured gaps (2017), ours average 0.3 eV too wide for 32 semiconductors (at worst 1.0), and too narrow for five wide-gap oxides (0.5), seven wide-gap halides (1.0), and copper(I) oxide and halides (0.9). Quantum ESPRESSO's atomic code gives that change in the potential, and VASP the levels. Our own scripts trim the change, add it to the PAW data, choose the shells and radii, and find the band edges.", "caveats": ["Its base functional and its rule for d shells were kept here partly because the alternatives overshot measured gaps further, and this crystal may have been among those compared."]}, "values": {"band_gap_in_PBEsol-1/2_in_eV": 4.38, "excess_of_the_least_direct_gap_over_the_band_gap_in_PBEsol-1/2_in_eV": 0}, "structure": {"cell": {"a": 7.657, "b": 10.181, "c": 12.463}, "sites": [["Na", "4a", 0.1306, 0.0046, 0.0196], ["Na", "4a", 0.2326, 0.291, 0.2638], ["Na", "4a", 0.243, 0.7261, 0.2621], ["V", "4a", 0.0502, 0.989, 0.7466], ["B", "4a", 0.0327, 0.6299, 0.0778], ["B", "4a", 0.033, 0.3707, 0.0767], ["B", "4a", 0.094, 0.0014, 0.2741], ["B", "4a", 0.1972, 0.2739, 0.5056], ["B", "4a", 0.1997, 0.7261, 0.5047], ["B", "4a", 0.2258, 0.5015, 0.9424], ["O", "4a", 0.0259, 0.8439, 0.8027], ["O", "4a", 0.0293, 0.1174, 0.3111], ["O", "4a", 0.0436, 0.0992, 0.8432], ["O", "4a", 0.0353, 0.8846, 0.3138], ["O", "4a", 0.1066, 0.8395, 0.497], ["O", "4a", 0.1117, 0.5003, 0.0414], ["O", "4a", 0.1138, 0.1574, 0.4916], ["O", "4a", 0.122, 0.5169, 0.8442], ["O", "4a", 0.1561, 0.3856, 0.4484], ["O", "4a", 0.1663, 0.7285, 0.0761], ["O", "4a", 0.1696, 0.2737, 0.0794], ["O", "4a", 0.1746, 0.6207, 0.4372], ["O", "4a", 0.2243, 0.0013, 0.1978]], "relaxed_in": "r²SCAN", "starting_structure": "a measured one from the Crystallography Open Database"}, "notes_on_the_results": {"notes": ["Band gap in PBEsol-1/2, by VASP, on the structure that r²SCAN gave: 4.38 eV, direct, at Γ.", "In plain PBEsol, the valence top's projection on the atoms' orbitals is 99% O p. Half an electron was taken from O 2p.", "The radius was scanned on a coarser k-mesh, where plain PBEsol gives a gap of 3.48 eV. With O 2p's potential cut off at 1.24, 1.45 and 1.70 Å, the gap is 4.30, 4.38 and 4.08 eV, so 1.38 Å was taken, at the peak of a curve through those.", "With the correction, the projection is 99% O p at the valence top, and 79% V d and 17% O p at the conduction bottom.", "Band gap in r²SCAN itself, by our DFT code in the ground state: 3.85 eV, direct, at Γ."]}, "run_times": {"this_calculation": ["VASP, PBEsol-1/2 ground state and band-edge search, with the coarser runs that choose the correction (92 atoms, 12 k-points): 54 min on 60 vCPUs (AMD EPYC)."]}}